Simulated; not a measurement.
{"formula": "Ba2LuSbO6", "space_group": "Fm-3m", "property": "Seebeck coefficient against doping and temperature", "of": {"carriers": "holes"}, "method": {"name": "Boltzmann equation at a constant relaxation time, on HSE06's bands with spin–orbit coupling", "program": "The DFT code and BoltzTraP2 26.3.1", "known_error": "In our only tests with gaps over 1 eV in r²SCAN, on three oxides and TiCoSb, whose gaps reach 2.2 eV, it fell short of all 14 measured coefficients, typically by a third. Our tests had bands that were fitted to HSE06's levels at fewer k-points."}, "notes": ["Each mass is that of one parabolic band with as many holes and the same conductivity or Seebeck coefficient.", "While one sign of carrier conducts, the coefficient depends on how the relaxation time changes with energy, and not on its length. The second set of values has scattering in proportion to the density of states, which in doped crystals missed measurements by more, nearly always falling short, and sometimes had the wrong sign.", "Doping only moves the Fermi level in the static crystal's bands, which is crude at 10²¹ per cm³. Phonon drag and polarons are left out, and whether the crystal can be so doped or so heated isn't calculated.", "The remaining notes are on the crystal's structure and ground state.", "The gap in r²SCAN is typically 20 to 30% too narrow, by our tests."], "caution": "Some of these results are doubtful; see the notes after them.", "values": {"net_doping_per_cm3": [1e+18, 1e+19, 1e+20, 1e+21], "seebeck_coefficient_microvolt_per_K": {"300 K": [747, 549, 352, 164], "600 K": [821, 622, 424, 229], "900 K": [864, 665, 467, 270]}, "seebeck_coefficient_with_scattering_by_density_of_states_microvolt_per_K": {"300 K": [690, 493, 299, 135], "600 K": [782, 584, 386, 194], "900 K": [830, 632, 434, 239]}, "conductivity_over_relaxation_time_1e18_per_ohm_m_s": {"300 K": [0.012, 0.12, 1.2, 12], "600 K": [0.011, 0.11, 1.1, 11], "900 K": [0.0098, 0.098, 0.98, 9.5]}, "fermi_level_below_the_valence_band_top_eV": {"300 K": [-0.15, -0.09, -0.03, 0.04], "600 K": [-0.37, -0.25, -0.13, 0.0], "900 K": [-0.6, -0.43, -0.25, -0.06]}, "conductivity_mass_in_electron_masses": {"300 K": [2.3, 2.3, 2.3, 2.3], "600 K": [2.5, 2.5, 2.5, 2.6], "900 K": [2.9, 2.9, 2.9, 3.0]}, "seebeck_mass_in_electron_masses": {"300 K": [7.1, 7.1, 7.1, 7.0], "600 K": [6.3, 6.3, 6.3, 6.1], "900 K": [5.9, 5.9, 5.8, 5.8]}, "highest_power_factor_over_relaxation_time_1e10_W_per_m_K2_s": {"300 K": 33, "600 K": 56, "900 K": 70}, "doping_at_that_power_factor_per_cm3": {"300 K": 1e+21, "600 K": 1e+21, "900 K": 1e+21}, "seebeck_coefficient_at_that_power_factor_microvolt_per_K": {"300 K": 164, "600 K": 229, "900 K": 270}, "gap_of_these_bands_eV": 5.41}, "structure": {"cell": {"a": 8.365}, "sites": [["Ba", "8c", 0.25, 0.25, 0.25], ["Lu", "4a", 0, 0, 0], ["Sb", "4b", 0.5, 0.5, 0.5], ["O", "24e", 0.2617, 0, 0]], "relaxed_in": "r²SCAN", "starting_structure": "a calculated one from the Materials Project"}, "ground_state": {"method": "r²SCAN", "program": "dft", "energy_above_hull_meV_per_atom": 0, "magnetic_order": "none"}, "notes_on_the_results": {"notes": ["HSE06's levels were calculated at every k-point. A rough fit to them, from r²SCAN's bands, served only to choose the first of those k-points.", "The bands have a gap of 5.41 eV, against a gap of 4.34 eV in r²SCAN with spin–orbit coupling.", "Within 0.3 eV of their top, the valence bands have maxima at Γ (one valley, shared by 2 bands) and at Γ (one valley, 0.02 eV lower).", "The sums count the calculated bands' states within 1.2 eV of the band edges, with BoltzTraP2's limit on the Fermi function's argument (fd._FD_XMAX) set to 60. For the second set, our script finds the mean squared velocity at each energy in bins of 0.005 meV, on up to eight randomly shifted k-meshes.", "BoltzTraP2 interpolated the bands from 73 k-points that symmetry leaves distinct, and misses further points near the edges by about 1 meV. As a check, the sums were repeated with those further points in the interpolation, with other random shifts. That changes the given tables of Seebeck coefficients and conductivities by 1% or less, with a coefficient's size taken as at least 86 μV/K and at most 500.", "The highest power factor is sought among the dopings of 10¹⁷ to 10²¹ per cm³ that give the coefficient the carriers' own sign, and leave the Fermi level within 0.5 eV of the gap. At 300, 600 and 900 K it is still rising at one of those limits.", "The remaining notes are on the crystal's structure and ground state.", "Learned potentials relaxed some other structures of this formula and put them higher, and DFT didn't calculate them, so one may still be lower."]}, "run_times": {"this_property": ["r²SCAN+SOC single point with band energies, 4 runs (10 atoms, 4×4×4 k-mesh): from 9 s (bands at 27 k-points) to 15 s (bands at 78 k-points) on 16 vCPUs (AMD EPYC), summing to 45 s.", "r²SCAN+SOC single point with band energies, 2 runs (10 atoms, 4×4×4 k-mesh): 15 s (bands at 4 k-points) and 24 s (bands at 10 k-points) on 4 vCPUs (Intel Xeon).", "Gaussian-process model of a hybrid's correction to the bands, 5 runs: 1 to 4 s each on 4 vCPUs (Intel Xeon), summing to 11 s.", "HSE06+SOC single point with band energies, 4 runs (10 atoms, 3×3×3 k-mesh, light settings): from 38 s to 45 s (both of those: bands at 17 k-points) on 16 vCPUs (AMD EPYC), summing to 2.8 min.", "HSE06+SOC single point with band energies, 2 runs (10 atoms, 3×3×3 k-mesh, light settings): 1.8 min (bands at 10 k-points) and 5.6 min (bands at 127 k-points) on 16 vCPUs (Intel Xeon).", "BoltzTraP2, band interpolation and Boltzmann transport, 2 runs (10 atoms, 12 bands): 21 s (73 irreducible k-points) and 22 s (97 irreducible k-points) on 4 vCPUs (AMD EPYC).", "BoltzTraP2, band interpolation and search for valleys (10 atoms, 12 bands, 73 irreducible k-points): 3 s on 4 vCPUs (AMD EPYC).", "Together these used 3.0 vCPU-hours."]}}